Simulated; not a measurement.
{"material": "amorphous Si₄₃N₂₇H₂₁C₉ at 2.401 g/cm³", "nominal_atomic_percent": {"C": 9.0, "H": 21.0, "N": 27.0, "Si": 43.0}, "how_its_cells_were_made": "Learned potentials (NEPs) cooled 6 melts of about 117 atoms (starting temperature 3700 to 4000 K) at 8 to 8.8 K/ps, at the stated density. Of several coolings of each, the amorphous one of lowest energy was annealed by the learned potential PET-MAD. The amorphous ones were 3 from NEP89 and 3 from the NEP fitted to PBEsol. VASP, in r²SCAN+rVV10 without spin, then relaxed each glass's atoms at 0 K. Springs hindered gas molecules from forming while it was hot. The density is an input. So fast a quench leaves far more dangling bonds than a real film has, and the composition may really crystallise or unmix.", "cell": "Number 6 of 6. One cell's values scatter about the glass's.", "atoms_in_the_cell": {"C": 10, "H": 25, "N": 31, "Si": 50}, "structure": {"method": "A learned potential's quench, last relaxed in r²SCAN+rVV10 by our DFT code.", "cubic_cell_side_angstrom": 11.112, "positions_angstrom": {"C": [[7.26, 10.62, 9.69], [9.63, 9.52, 0.36], [7.58, 2.65, 9.65], [6.11, 8.0, 10.61], [5.04, 9.44, 7.95], [8.16, 4.14, 1.27], [7.8, 9.31, 6.78], [4.97, 1.27, 8.17], [7.4, 6.88, 2.57], [10.54, 8.0, 6.07]], "H": [[5.69, 1.33, 10.62], [11.04, 6.92, 9.54], [1.84, 2.55, 2.35], [0.68, 3.85, 4.1], [5.77, 2.93, 5.13], [3.67, 3.96, 1.37], [4.1, 2.31, 3.13], [10.34, 1.41, 6.89], [3.42, 3.49, 8.61], [3.34, 1.9, 10.29], [5.33, 4.03, 10.27], [3.47, 7.25, 4.07], [1.2, 2.97, 9.69], [6.2, 1.17, 2.47], [10.88, 7.18, 6.71], [1.31, 5.23, 1.95], [7.69, 1.83, 6.2], [5.78, 5.59, 0.73], [2.78, 0.84, 0.99], [3.57, 9.62, 3.87], [6.26, 2.36, 0.95], [0.05, 1.23, 0.47], [6.0, 11.1, 5.94], [9.75, 1.76, 5.03], [0.83, 3.83, 0.79]], "N": [[7.54, 5.45, 9.83], [3.05, 8.25, 6.42], [4.84, 8.2, 2.08], [8.58, 7.99, 9.21], [3.41, 11.1, 5.88], [10.34, 8.12, 2.93], [9.91, 10.38, 8.24], [3.5, 2.91, 6.1], [9.85, 5.32, 3.31], [3.03, 4.6, 3.82], [10.77, 10.94, 2.62], [7.04, 9.9, 1.55], [9.47, 6.57, 0.55], [5.68, 7.89, 5.29], [1.21, 1.33, 4.6], [10.37, 2.54, 2.61], [6.75, 5.37, 5.3], [1.04, 6.5, 4.18], [8.01, 3.15, 3.94], [7.75, 0.16, 4.18], [4.17, 5.7, 6.18], [5.72, 4.36, 2.95], [5.79, 4.1, 7.75], [1.28, 10.14, 7.18], [9.97, 4.04, 10.15], [6.33, 6.88, 7.76], [4.25, 10.54, 10.43], [1.3, 9.51, 4.45], [10.15, 10.6, 5.44], [8.59, 1.08, 0.92], [1.43, 4.79, 6.06]], "Si": [[1.78, 8.94, 0.81], [8.31, 1.72, 4.84], [6.57, 10.92, 2.91], [4.87, 11.04, 6.89], [10.2, 1.14, 1.59], [0.26, 10.94, 4.26], [4.54, 9.8, 2.78], [5.65, 9.6, 9.82], [3.53, 8.46, 8.1], [2.84, 7.54, 10.27], [10.43, 0.98, 8.32], [7.06, 7.04, 9.37], [6.51, 4.12, 9.36], [6.22, 8.41, 6.89], [9.41, 8.0, 10.69], [8.7, 7.92, 5.74], [3.04, 4.52, 5.56], [8.13, 10.57, 0.33], [9.29, 3.01, 8.89], [4.13, 3.75, 2.77], [3.38, 7.39, 1.55], [6.43, 8.21, 1.33], [4.06, 7.25, 5.42], [9.33, 6.75, 2.39], [4.43, 2.98, 7.63], [6.56, 3.92, 4.39], [9.55, 4.77, 7.02], [2.43, 1.48, 5.97], [1.6, 0.61, 8.01], [8.5, 10.07, 5.16], [0.8, 2.52, 3.39], [7.65, 2.51, 0.47], [7.01, 6.92, 4.51], [0.63, 4.97, 7.52], [0.56, 4.07, 10.47], [2.15, 5.88, 2.98], [5.82, 5.51, 6.78], [9.16, 3.8, 2.8], [2.33, 9.72, 5.86], [10.73, 9.39, 1.77], [10.75, 9.74, 6.85], [6.48, 1.18, 9.38], [1.2, 6.09, 9.51], [8.85, 5.09, 10.96], [3.61, 0.74, 9.41], [6.69, 5.23, 1.84], [8.39, 9.64, 8.51], [0.3, 8.03, 4.36], [3.41, 10.61, 0.88], [11.03, 5.2, 4.79]]}}, "density": {"method": "It's an input.", "g_per_cm3": 2.4}, "pressure": {"method": "The static pressure at that density, in r²SCAN+rVV10 by our DFT code.", "known_error": "It was within 1.5 GPa of VASP's in 19 films. It depends on the quench, and isn't a prediction of a deposited film's stress.", "gpa": -2.7}, "thermal_conductivity": {"method": "Calculated by the harmonic theory of Allen and Feldman, in r²SCAN+rVV10 without spin, by our plane-wave PAW DFT code. That relaxed the cell's atoms again at its volume, to 0.003 eV/Å, and found its force constants by perturbation theory, at 500 eV and the k-point (¼, ¼, ¼). They were interpolated to 4×4×4 wavevectors, with the long-ranged forces of the Born charges. A mode's diffusivity sums its couplings to the others by the heat flux, and we gave that sum's delta function a Gaussian's standard deviation of 1.7 meV, which is four spacings of the lower half of the modes. The modes have Bose–Einstein statistics, and the structure is frozen at every temperature. Anharmonicity, the long free paths of sound waves, any electrons' heat and a film's interfaces are left out.", "known_error": "It failed its check, and can read far too low. For 17 films of silicon nitride, silicon and carbon at room temperature, it gave a median 0.7 of the measured value, and 0.4 to 1.0 for eight in ten. It told them apart no better than one constant does. Hydrogenated silicon came out at a third of the measured value, and a bulk diamond-like carbon at under a tenth. Three carbon films read 0.8 to 1.5 at room temperature, and 0.4 to 0.9 at 100 K.", "cautions": ["Some of these results are doubtful; see the notes after them."], "at_300_k_w_per_m_k": 0.899, "along_x_y_and_z_at_300_k_w_per_m_k": [0.834, 1.01, 0.851], "by_temperature_w_per_m_k": {"100 K": 0.385, "150 K": 0.58, "200 K": 0.721, "250 K": 0.823, "300 K": 0.899, "400 K": 0.999, "500 K": 1.06, "600 K": 1.1}, "notes_on_the_results": {"cautions": ["In this cell, halving or doubling the Gaussian changes the value at 100 K by 11%."]}}, "dielectric_response": {"method": "Perturbation theory in r²SCAN+rVV10 by our DFT code, on a shifted 2×2×2 mesh, with the ions' part from the harmonic modes at Γ. One soft mode can dominate that part in a cell.", "known_error": "These weren't checked against measurements, and defect levels in a quenched cell's gap can inflate them. In 16 cells the electronic constant was a median 7% above that of a method in VASP, and the static one 11%.", "electronic_dielectric_constant": 5.81, "static_dielectric_constant": 9.35, "mean_born_charges_e": {"C": -2.38, "H": -0.5, "N": -2.72, "Si": 2.41}}, "run_times": ["r²SCAN+rVV10 relaxation, perturbation theory with a field and Allen–Feldman sums in our DFT code (116 atoms): 735 s on 16 vCPUs (AMD EPYC)."]}